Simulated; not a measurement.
{"material": "amorphous Ta₈₇Te₁₃ oxide", "nominal_atomic_percent": {"O": 70.89, "Ta": 25.33, "Te": 3.78}, "how_its_cells_were_made": "The learned potential PET-MAD-S 1.6 cooled 6 melts of about 102 atoms (starting temperature 4000 to 4500 K) at 88 to 99 K/ps, with its pressure corrected to DFT's, to 45% of their starting temperature, and then to 300 K in a few ps. VASP, in r²SCAN+rVV10 without spin, then relaxed each glass's atoms and volume at 0 K. Springs kept the hot anions from pairing. So fast a quench leaves more disorder than a real glass has, and the composition may really crystallise or unmix.", "cell": "Number 2 of 6. One cell's values scatter about the glass's.", "atoms_in_the_cell": {"O": 73, "Ta": 26, "Te": 4}, "structure": {"method": "A learned potential's quench, last relaxed in r²SCAN+rVV10 by our DFT code.", "cubic_cell_side_angstrom": 11.515, "positions_angstrom": {"O": [[6.09, 3.54, 7.28], [8.92, 9.13, 10.69], [1.34, 6.92, 9.68], [1.27, 3.33, 4.13], [4.28, 7.37, 5.49], [11.51, 1.7, 9.84], [2.16, 0.66, 5.1], [0.04, 5.57, 5.16], [1.72, 1.94, 2.0], [5.49, 10.09, 9.8], [3.49, 2.08, 10.4], [1.7, 10.01, 3.93], [5.28, 9.09, 7.34], [5.11, 8.25, 0.03], [7.72, 4.34, 5.09], [10.45, 3.19, 5.35], [7.47, 10.88, 6.52], [11.5, 9.44, 9.24], [8.58, 1.56, 3.85], [5.89, 0.46, 4.07], [9.55, 10.91, 8.25], [9.43, 6.0, 6.69], [2.51, 4.57, 6.12], [10.14, 2.63, 0.66], [4.29, 5.51, 7.77], [6.64, 6.47, 6.7], [1.61, 9.94, 6.93], [10.15, 9.81, 2.0], [5.96, 7.18, 9.33], [5.23, 9.67, 2.6], [8.13, 4.67, 0.09], [9.74, 6.53, 1.21], [1.37, 10.69, 1.61], [4.2, 2.41, 5.31], [2.07, 0.57, 8.46], [6.72, 0.9, 8.71], [3.65, 0.39, 3.06], [6.94, 9.79, 0.56], [7.54, 5.02, 8.9], [10.95, 0.14, 6.15], [9.19, 10.51, 4.41], [6.05, 3.37, 10.16], [5.12, 2.23, 1.4], [10.8, 4.95, 10.59], [0.9, 8.06, 5.22], [7.59, 9.27, 8.64], [3.87, 10.14, 5.25], [7.26, 7.14, 0.0], [5.17, 5.12, 0.04], [4.91, 0.25, 6.91], [0.21, 4.67, 7.79], [5.48, 6.76, 2.61], [2.96, 7.91, 7.36], [9.8, 7.13, 9.13], [8.71, 2.36, 9.92], [2.75, 9.49, 9.65], [0.27, 4.64, 1.64], [0.31, 7.79, 2.22], [2.92, 3.95, 0.76], [7.91, 8.26, 2.57], [9.86, 7.58, 4.19], [1.0, 2.28, 6.96], [11.15, 0.6, 3.28], [0.24, 7.35, 7.53], [2.77, 8.67, 0.78], [2.97, 7.88, 3.57], [9.37, 4.21, 2.67], [4.08, 11.23, 0.54], [9.71, 8.81, 6.75], [4.98, 4.91, 4.94], [3.56, 2.77, 7.91], [8.54, 3.22, 7.43], [2.88, 5.23, 3.09]], "Ta": [[4.24, 6.23, 3.89], [0.76, 3.92, 5.89], [9.03, 3.31, 4.24], [3.92, 9.66, 11.1], [1.77, 8.85, 2.36], [4.36, 0.55, 5.1], [1.2, 0.34, 6.7], [1.54, 0.36, 3.01], [9.82, 7.99, 2.39], [9.33, 10.6, 6.38], [6.14, 10.68, 7.87], [9.65, 9.06, 9.0], [9.94, 4.64, 0.8], [6.23, 8.36, 1.77], [1.54, 8.51, 8.55], [1.75, 3.86, 2.32], [7.92, 4.98, 6.91], [5.13, 7.15, 7.52], [4.31, 3.9, 6.56], [11.32, 5.95, 9.06], [6.75, 5.48, 10.6], [7.21, 2.68, 8.74], [2.74, 8.72, 5.48], [4.49, 3.24, 0.01], [6.93, 8.78, 10.43], [10.87, 7.16, 5.78]], "Te": [[9.41, 11.49, 2.84], [2.09, 2.39, 9.05], [5.32, 0.19, 2.09], [10.02, 1.34, 10.8]]}}, "density": {"method": "The volume that VASP's r²SCAN+rVV10 gave after the learned potential's quench.", "known_error": "It was 4% from the measured density (root mean square) in 45 oxide glasses and dense films.", "g_per_cm3": 6.94}, "thermal_conductivity": {"method": "Calculated by the harmonic theory of Allen and Feldman, in r²SCAN+rVV10 without spin, by our plane-wave PAW DFT code. That relaxed the cell's atoms again at its volume, to 0.003 eV/Å, and found its force constants by perturbation theory, at 500 eV and Γ. They were interpolated to 4×4×4 wavevectors, with the long-ranged forces of the Born charges. A mode's diffusivity sums its couplings to the others by the heat flux, and we gave that sum's delta function a Gaussian's standard deviation of 1 meV, which is four spacings of the lower half of the modes. The modes have Bose–Einstein statistics, and the structure is frozen at every temperature. Anharmonicity, the long free paths of sound waves, any electrons' heat and a film's interfaces are left out.", "known_error": "It usually reads low, and it failed its check on films. For about 55 bulk oxide glasses at room temperature, it gave a median 0.8 of the measured value, and 0.65 to 1.1 for eight in ten. About a quarter of those were measured as diffusivities, which we multiplied by our own heat capacities. For 19 oxide and nitride films the median was 0.8 too, but that range was 0.5 to 1.6, and it predicted the changes between one laboratory's films no better than assuming none. In–Zn and In–Ga–Zn oxides read 0.45 to 0.75, and no oxide of Hf or Zr could be checked. Other temperatures are nearly unchecked, and the cold values can be much lower still, as Si₃N₄'s was at 100 K.", "at_300_k_w_per_m_k": 0.609, "along_x_y_and_z_at_300_k_w_per_m_k": [0.599, 0.595, 0.634], "by_temperature_w_per_m_k": {"100 K": 0.334, "150 K": 0.441, "200 K": 0.516, "250 K": 0.57, "300 K": 0.609, "400 K": 0.662, "500 K": 0.693, "600 K": 0.712}}, "dielectric_response": {"method": "Perturbation theory in r²SCAN+rVV10 by our DFT code, on a shifted 2×2×2 mesh, with the ions' part from the harmonic modes at Γ. One soft mode can dominate that part in a cell.", "known_error": "These weren't themselves checked against measurements. In 356 oxide cells both constants were a median 2% above those of a method in VASP, whose static constant erred by about 25% against measured oxides. That one was 1.6 to 1.8 times too high for five of nine films with much La or Zr, and only 0.4 to 0.6 of the four highest measured constants, those of Nb₂O₅, SrTa₂O₆, LaLuO₃ and a bismuth borate.", "electronic_dielectric_constant": 4.19, "static_dielectric_constant": 20.1, "mean_born_charges_e": {"O": -2.49, "Ta": 6.3, "Te": 4.61}}, "run_times": ["r²SCAN+rVV10 relaxation, perturbation theory with a field and Allen–Feldman sums in our DFT code (103 atoms): 732 s on 16 vCPUs (AMD EPYC)."]}